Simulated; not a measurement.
{"formula": "MgB7", "space_group": "Imma", "property": "core-level shift in X-ray photoemission", "of": {"line": "B 1s", "reference": "ZrB₂, in space group 191"}, "method": {"name": "r²SCAN without spin–orbit coupling, with a core electron taken out of one atom in a supercell of 128 atoms, and the valence electrons relaxed (ΔSCF). Our own script subtracts the reference crystal's result", "program": "VASP 6.6.1, with our DFT code and pydefect 0.10.1 for a charged supercell's images", "known_error": "In our tests on 31 lines of mostly covalent crystals with a gap and no oxygen or halogen, it missed the measured shifts by 0.3 eV on average, usually too high, and by about 0.9 in diamond, AlN and ZnS, while in ionic oxides most shifts were about 1 eV too high."}, "notes": ["The hole leaves the supercell charged. The screening part includes a correction of +0.24 eV for its periodic images, with the electrons' permittivity of 8.5 to 8.8 that our DFT code gives in r²SCAN.", "Counted from the valence band's top, as the known error's measurements of such crystals are too, a shift tells as much of that top as of the atom's charge. Counted from the Fermi level, as most spectra are, the line would lie higher by up to that top's real distance from the conduction band. The top is r²SCAN's, whose error differs between kinds of state, so a small shift between two crystals with unlike tops may be the functional's.", "The sites of B are numbered as the structure lists them, and a value without a site is the mean over its atoms.", "A positive shift is a higher binding energy than the reference's. The initial-state part is from the level's depth in the ground state, and the screening part is positive where the hole is screened less well than in the reference. Satellites, vibrations and surfaces are left out.", "The level's depth is from the crystal's own cell, and the screening part from two runs of the supercell with the same settings, with the hole and without. There the hole's atom is a species of its own, and the others may have softer PAW files.", "The reference was calculated at its measured structure.", "The remaining notes are on the crystal's structure and ground state.", "The gap in r²SCAN is typically 20 to 30% too narrow, by our tests."], "values": {"binding_energy_from_the_valence_band_top_eV": 187.03, "binding_energy_shift_eV": -0.87, "initial_state_part_eV": -1.4, "screening_part_eV": 0.53, "binding_energy_from_the_valence_band_top_by_site_eV": {"B1": 187.01, "B2": 185.66, "B3": 187.42, "B4": 187.46, "B5": 187.09}, "binding_energy_shift_by_site_eV": {"B1": -0.89, "B2": -2.24, "B3": -0.48, "B4": -0.44, "B5": -0.81}, "initial_state_part_by_site_eV": {"B1": -1.4, "B2": -2.63, "B3": -1.07, "B4": -0.97, "B5": -1.39}, "screening_part_by_site_eV": {"B1": 0.51, "B2": 0.38, "B3": 0.59, "B4": 0.53, "B5": 0.58}, "counted_from": "the valence band's top", "reference_counted_from": "the Fermi level"}, "structure": {"cell": {"a": 5.957, "b": 10.437, "c": 8.1}, "sites": [["Mg", "4c", 0.25, 0.25, 0.25], ["Mg", "4e", 0, 0.25, 0.6347], ["B", "8h", 0, 0.0825, 0.1761], ["B", "8h", 0, 0.1411, 0.3843], ["B", "8h", 0, 0.1662, 0.9755], ["B", "16j", 0.1557, 0.0637, 0.8368], ["B", "16j", 0.2468, 0.078, 0.0447]], "relaxed_in": "r²SCAN", "starting_structure": "a measured one from the Crystallography Open Database"}, "ground_state": {"method": "r²SCAN", "program": "our DFT code", "energy_above_hull_meV_per_atom": 0, "magnetic_order": "none"}, "run_times": {"this_property": ["Our DFT code, r²SCAN DFPT permittivity and Born charges with their ground state (32 atoms, 75 k-points, 75-point k-mesh for the density and further k-points of its own for the field's response): 29 s on 16 vCPUs (AMD EPYC).", "pydefect, image-charge correction: 1 s on 4 vCPUs (Intel Xeon).", "Its runs, timed or not, include those on its reference."]}}